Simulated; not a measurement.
{"formula": "Ti4CBi2", "space_group": "Pbam", "property": "orbital make-up of the electronic states", "method": {"name": "r²SCAN, with Löwdin's projections of the states", "program": "our DFT code", "known_error": "In our tests on 61 crystals, our DFT code and VASP agreed within 0.05 eV on a centre and 1 point on a share nine times in ten, but another choice of orbitals often changes a share by 10 to 60% of itself, and typically moves a centre by 0.1 eV, or by 0.3 for an early metal's d and 0.7 for a metal's p."}, "notes": ["Our DFT code projects the states on free atoms' orbitals, made orthogonal by Löwdin's method, and our own script averages over energy, so counts and shares are approximate.", "A shell's centre is the mean energy of the middle 80% of its filled states, over all its element's atoms, and its marks are the means around their 10% and 90% points. Its count includes its share of the bonds, so a formally empty shell has one too.", "Energies are from the Fermi level, and states are counted down to −17 eV. A shell may have gaps between its marks, so its centre is a mean and needn't be a level. Weight in a distant band can pull a mark far out, and the centre too.", "Densities of states are of both spins, and are converged to about 5%, except beside narrow peaks and in dips. Those at the Fermi level are averaged over about 0.1 eV, so beside a steep edge they take in its tail.", "The rest of the states lies in shells that aren't named, such as most elements' outer s, or in no orbital, as between the atoms. Most metals' empty p shells aren't projected on, so their neighbours' counts and shares take in part of that weight.", "These states are calculated without spin–orbit coupling, which would split Bi 6p."], "caution": "The crystal's structure or ground state is in some doubt; see the notes after the results.", "structure": {"cell": {"a": 7.082, "b": 10.497, "c": 3.488}, "sites": [["Ti", "4g", 0.1218, 0.1749, 0], ["Ti", "4h", 0.1665, 0.9387, 0.5], ["C", "2a", 0, 0, 0], ["Bi", "4h", 0.0623, 0.6545, 0.5]], "relaxed_in": "r²SCAN", "starting_structure": "a calculated one from the Alexandria database"}, "values": {"filled_shells": {"Ti 3d": {"electrons_per_atom": 2.9, "centre_eV": -1.9, "lower_mark_eV": -5.4, "upper_mark_eV": -0.3}, "C 2p": {"electrons_per_atom": 3.4, "centre_eV": -3.76, "lower_mark_eV": -5.0, "upper_mark_eV": -2.9}, "Bi 6s": {"electrons_per_atom": 1.7, "centre_eV": -11.71, "lower_mark_eV": -12.7, "upper_mark_eV": -8.9}, "Bi 6p": {"electrons_per_atom": 3.7, "centre_eV": -3.45, "lower_mark_eV": -5.3, "upper_mark_eV": -1.5}}, "states_at_the_fermi_level_per_eV_per_atom": 0.7, "mean_states_per_eV_per_atom_in_ranges_from_the_fermi_level": {"−1.5 to 0 eV": 0.69, "−0.3 to 0 eV": 0.71, "0 to 0.3 eV": 0.73, "0 to 1.5 eV": 0.98}, "shares_at_the_fermi_level_percent": {"Ti 3d": 87, "Bi 6p": 6, "C 2p": 1, "Bi 6s": 1, "the rest": 6}, "states_at_the_fermi_level_per_eV_per_atom_of_its_element": {"Ti 3d": 1.07, "C 2p": 0.034, "Bi 6s": 0.015, "Bi 6p": 0.14}}, "ground_state": {"method": "r²SCAN", "program": "our DFT code", "energy_above_hull_meV_per_atom": 69, "magnetic_order": "ferromagnetic", "kind_of_order_is_decided_in_this_method": false}, "notes_on_the_results": {"notes": ["Within 1.5 eV of the Fermi level the density of states, per eV and atom and averaged over about 0.1 eV, is highest (1.45) at the upper end of that range. Within 1.5 eV of the Fermi level it is lowest (0.56) at the lower end of that range.", "The remaining notes are on the crystal's structure and ground state.", "The magnetic order is undecided, since the lowest states are too close to rank with confidence. DFT often gives a metal weak moments that the real one lacks, so this one's may not be real."]}, "run_times": {"this_property": ["Our DFT code, r²SCAN single point with density of states (14 atoms, 200 k-points, 1,330-point k-mesh for the density of states, spin-polarised): 85 s on 16 vCPUs (AMD EPYC)."]}}